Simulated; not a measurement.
{"formula": "Y2RuO6", "space_group": "P2_1/c", "property": "relaxed structure and formation energy", "method": {"name": "r²SCAN", "program": "dft", "known_error": "On oxides and halides in our tests, it missed measured formation enthalpies by 0.07 eV per atom and volumes by 1% on average. Its competing phases and elements may have used any of our builds. Put on one zero, their energies agreed within 0.13 meV per atom in nine of ten, but about one magnetic run in fifty ended in another state."}, "notes": ["The hull is built from a list of measured and predicted phases of these elements, in the same method. Most of those were relaxed by a learned potential and then loosely by DFT, which in a few left the potential's cell as it was.", "In our tests the cohesive energies of 22 transition metals missed by 0.4 eV per atom on average, and a compound carries its elements' errors in proportion.", "A label such as O1 counts that element's sites, in the structure's order.", "The formation energy is relative to hcp Y (ferromagnetic in r²SCAN, unlike the real metal; the moments lower that metal by about 40 meV per Y atom), hcp Ru and O₂ molecules.", "Our list of phases has no other structure of this formula, so none was compared.", "Its gap is called direct or indirect in the zone of the magnetic cell, which is twice as large as the crystal's primitive cell and folds its bands.", "The calculation leaves out spin–orbit coupling, which is strong on Ru, and can change or remove the moments, and with them the order and any gap.", "r²SCAN can choose the wrong magnetic order, or give one to a crystal that really has none."], "caution": "Some of these results are doubtful; see the notes after them.", "values": {"formation_energy_eV_per_atom": -2.548, "energy_above_hull_meV_per_atom": 85, "cohesive_energy_eV_per_atom": 6.06, "band_gap_eV": 0.12, "gap_is_direct": false, "least_direct_gap_eV": 0.2, "density_g_per_cm3": 5.41, "volume_Å3_per_atom": 12.79, "magnetic_order": "antiferromagnetic", "kind_of_order_is_decided_in_this_method": true, "net_moment_μB_per_formula_unit": 0.0, "dimensions_of_bonding": 3, "is_polar": false, "nearest_neighbours_Å": {"Ru–O": 1.88, "Y–O": 2.26}, "neighbours": {"Y": "8 O (7 at 2.26 to 2.46 and 1 at 2.91 Å) [1 more O at 3.38 Å]", "Ru": "6 O (2 at 1.88, 2 at 1.90 and 2 at 1.95 Å) [RuO₆ octahedron]", "O1": "1 Ru at 1.88 Å and 2 Y at 2.26 and 2.29 Å", "O2": "1 Ru at 1.90 Å and 3 Y (1 at 2.32, 1 at 2.42 and 1 at 2.91 Å)", "O3": "1 Ru at 1.95 Å and 3 Y (1 at 2.27, 1 at 2.38 and 1 at 2.46 Å)"}, "shortest_distances_of_other_pairs_Å": {"Y–Ru": 3.08, "Y–Y": 3.66}, "lowest_mixture_of_other_formulas": [{"formula": "Y5Ru2O12", "space_group": "C2/m", "share_of_atoms": 0.704, "formation_energy_eV_per_atom": -3.011, "structure_is_by_analogy": true}, {"formula": "YRuO4", "space_group": "P2_1/c", "share_of_atoms": 0.222, "formation_energy_eV_per_atom": -2.301, "structure_is_from": "Alexandria"}, {"formula": "O2", "space_group": "C2/m", "share_of_atoms": 0.074, "formation_energy_eV_per_atom": -0.028, "structure_is_from": "the Materials Project"}], "energy_above_that_mixture_meV_per_atom": 85}, "structure": {"cell": {"a": 5.336, "b": 5.832, "c": 8.641, "beta": 121.14}, "sites": [["Y", "4e", 0.3015, 0.0948, 0.7595], ["Ru", "2a", 0, 0, 0], ["O", "4e", 0.083, 0.0592, 0.2358], ["O", "4e", 0.2207, 0.7245, 0.0792], ["O", "4e", 0.3561, 0.1647, 0.056]], "relaxed_in": "r²SCAN", "before_relaxation": {"source": "a calculated one from the Alexandria database", "space_group": "P2_1/c", "cell": {"a": 5.419, "b": 5.825, "c": 8.853, "beta": 120.36}, "sites": [["Y", "4e", 0.3073, 0.092, 0.7641], ["Ru", "2a", 0, 0, 0], ["O", "4e", 0.0677, 0.07, 0.229], ["O", "4e", 0.2323, 0.7264, 0.089], ["O", "4e", 0.3515, 0.1703, 0.0549]]}}, "notes_on_the_results": {"notes": ["DFT reaches this structure both by itself and after a learned potential has taken the relaxation's first steps. No distortion of lower symmetry was looked for, except any that an order of spins or orbitals brings, so the crystal may be unstable against one.", "Through its 8 O, Y shares a face with 1 Ru, edges with 4 Y and 2 Ru, and corners with 6 Y and 1 Ru. Through its 6 O, Ru shares faces with 2 Y, edges with 4 Y, and corners with 2 Y.", "Without a U, the gap in r²SCAN of a compound with moments on an open d shell can be several times too narrow."]}, "run_times": {"relaxation_and_ground_state": ["The learned potential PET-MAD, first guess at the structure, which DFT may not use (18 atoms): 13 s on 4 vCPUs (Intel Xeon).", "r²SCAN single point, 3 runs (18 atoms): from 11 s (120 k-points, light settings) to 15 s (40 k-points, spin-polarised) on 4 vCPUs (AMD EPYC), summing to 40 s.", "r²SCAN single point, 17 runs (spin-polarised): from 7 s (18 atoms, 120 k-points, light settings) to 40 s (36 atoms, 60 k-points, light settings) on 16 vCPUs (AMD EPYC), summing to 5.5 min.", "r²SCAN relaxation, 2 runs (18 atoms, spin-polarised): 14 s (60 k-points, 6 steps) and 24 s (168 k-points, 7 steps) on 16 vCPUs (AMD EPYC).", "r²SCAN single point with band energies, 2 runs (36 atoms, 200 k-points, spin-polarised): 44 s (bands at 20 k-points) and 49 s (bands at 99 k-points) on 16 vCPUs (AMD EPYC).", "Together these used 2.1 vCPU-hours."]}}